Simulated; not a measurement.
{"conductor": "Cu (fcc)", "boundary": "Σ9 (221)[1-10] symmetric tilt boundary", "disorientation_deg": 38.9, "guest": "Si", "series": ["The resistance that guests add to the Σ9 (221)[1-10] symmetric tilt boundary of Cu (fcc)", "The resistance that Si adds to conductors' grain boundaries"], "method": "Landauer transmission at zero bias between two semi-infinite perfect crystals, from plane-wave PAW DFT in our DFT code, in r²SCAN, PBEsol and LAK (the meta-GGA of Lebeda, Aschebrock and Kümmel), all on one structure. The junction's potential comes from a slab of 80 atoms, with about 15 Å or more of each crystal, k-points that span 38 Å or more, a Gaussian smearing of 0.1 eV and no search for lower electronic states. Each crystal's potential comes from a bulk run of its own. The plane waves fade out smoothly around 450 eV in r²SCAN, 360 eV in PBEsol and 570 eV in LAK. The conductance per area, G, is averaged over the electrons' energies at 300 K, with the atoms at rest, and is summed over 1,741 inequivalent k-points in r²SCAN, which the program refined. With G₁ and G₂ the perfect crystals' ballistic conductances, the specific resistance is 1/G − (1/G₁ + 1/G₂)/2, a formula that takes the arriving electrons' directions to be randomised. 1 fΩ m² is 10⁻¹⁵ Ω m². Those sizes and methods are of the cell with 5.21 guests per nm². The clean boundary has the same cutoffs, in its own repeat.", "structure_found_by": "The clean boundary is flat, ordered and at 0 K. 1,177 trials on interatomic potentials, ranked by the learned potential PET-MAD, proposed its forms. r²SCAN relaxed the best in a periodic bicrystal, whose boundaries are about 12 Å apart, and this is the lowest that ended soundly, or the simplest that ties with it. It was then set between two perfect crystals at r²SCAN's lattice, which were held at the offset of that bicrystal's grains, and r²SCAN relaxed the 18 Å between them again, in a slab with about 7 Å or more of each. At 1.3 guests per nm², a learned potential proposed the guest's sites, r²SCAN relaxed 7 of them, and the lowest sound one was taken. Each denser cell starts from that site in a smaller repeat, with no new search, so it needn't be the lowest form at its coverage, and whether it would form wasn't calculated. Every cell was relaxed as a bicrystal with guests at one of its two boundaries, whose grains could part and slide, and then between perfect crystals as the clean one was. The guests are an ordered array, and not a random one. The dilute guest had no moment over 0.1 μB, so no cell has spin.", "tests": "On 15 ordered grain boundaries in 11 conductors, 25 Å of each crystal in the slab changed the resistance by at most 0.5%. Relaxing a region about 10 Å thicker around each of those boundaries changed its resistance by at most 2%. As a second code, SIESTA with TBtrans repeated 200 of our smaller ordered boundaries in PBEsol, on the same structures and by the same formula. Of those, 95 had a guest, and 183 were drawn at random. It gave no result on 2 more. Our DFT code's whole resistance differed from SIESTA's by a median 1.3%, and by at most 20%. In seven null tests, in which the guest was the host's own atom in a shaken supercell, the resistance came within 1.5% of the clean boundary's, and our margin for a real change is twice that. Without the refined run, what the guests add in the main method moved by a median 0.2% of the clean boundary's resistance, and by at most 3%, in 51 cells of 19 cases. A null test at copper's coherent twin was then 3.6% off, so without that run the margin is 7% at a boundary that reflects under a tenth.", "lab_check": "We found no usable measurement of what a known amount of an impurity adds to a boundary's resistance. On elemental metals' clean boundaries this method missed its lab check, as in earlier studies, since real polycrystals resisted up to several times as much.", "the_dilute_site": {"about": "In r²SCAN, PBEsol and RPBE, on r²SCAN's structures, scaled to each method's lattice, at a fixed length and at 0 K. A negative energy favours the boundary over the guest's lowest site in the bulk. In 20 tests, twice the area moved such an energy by about 0.04 eV on average (3 to 6% of the mean size), and by 0.2 eV at most. The lab check above isn't of these energies.", "sort": "in place of Cu", "distance_from_the_boundary's_plane_A": 0.55, "segregation_energy_eV": {"r²SCAN": -0.22, "PBEsol": -0.23, "RPBE": -0.2}}, "by_coverage": [{"guests_per_nm2": 1.3, "guests'_spacing_along_their_rows_and_between_those_A": [9.1, 8.4], "doubts": ["Some of these results are doubtful; see the notes after them."], "results": {"r²SCAN": {"specific_resistance_fOhm_m2": 0.264, "conductance_per_fOhm_m2": 0.8765, "perfect_crystal's_ballistic_conductance_per_fOhm_m2": 1.14, "percent_of_channels_reflected": 23.1, "program's_estimate_of_the_k_sum's_error_in_the_conductance_percent": 0.6}, "PBEsol": {"specific_resistance_fOhm_m2": 0.256, "conductance_per_fOhm_m2": 0.8825, "perfect_crystal's_ballistic_conductance_per_fOhm_m2": 1.14, "percent_of_channels_reflected": 22.6, "program's_estimate_of_the_k_sum's_error_in_the_conductance_percent": 0.6}, "LAK": {"specific_resistance_fOhm_m2": 0.276, "conductance_per_fOhm_m2": 0.8662, "perfect_crystal's_ballistic_conductance_per_fOhm_m2": 1.14, "percent_of_channels_reflected": 23.9, "program's_estimate_of_the_k_sum's_error_in_the_conductance_percent": 0.6}}, "clean_boundary's_specific_resistance_fOhm_m2": {"r²SCAN": 0.25, "PBEsol": 0.247, "LAK": 0.255}, "added_resistance_fOhm_m2": {"r²SCAN": 0.014, "PBEsol": 0.01, "LAK": 0.021}, "added_as_percent_of_the_clean": {"r²SCAN": 6, "PBEsol": 4, "LAK": 8}, "agreement": "All 3 methods with a value have it raise the resistance, by 4% to 8%.", "in_r²SCAN": {"guest's_neighbours_within_1.25_times_its_shortest_bonds_A": {"Cu": [2.33, 2.4, 2.4, 2.41, 2.47, 2.47, 2.47, 2.47, 2.54, 2.54]}, "widening_over_the_clean_boundary_A": -0.02, "grains'_slide_from_the_start_A": 0.01, "largest_change_in_a_distance_under_3.5_A_from_the_start_A": 0.02, "guest's_Bader_charge_e": 0.13}, "notes_on_the_results": {"doubts": ["In r²SCAN and PBEsol and LAK this cell or the clean one lacks the second, refined self-consistent run, so their difference is less sure."]}}, {"guests_per_nm2": 2.61, "guests'_spacing_along_their_rows_and_between_those_A": [5.1, 7.6], "doubts": ["Some of these results are doubtful; see the notes after them."], "results": {"r²SCAN": {"specific_resistance_fOhm_m2": 0.292, "conductance_per_fOhm_m2": 0.855, "perfect_crystal's_ballistic_conductance_per_fOhm_m2": 1.14, "percent_of_channels_reflected": 24.9, "program's_estimate_of_the_k_sum's_error_in_the_conductance_percent": 0.5}, "PBEsol": {"specific_resistance_fOhm_m2": 0.281, "conductance_per_fOhm_m2": 0.8636, "perfect_crystal's_ballistic_conductance_per_fOhm_m2": 1.14, "percent_of_channels_reflected": 24.2, "program's_estimate_of_the_k_sum's_error_in_the_conductance_percent": 0.5}, "LAK": {"specific_resistance_fOhm_m2": 0.308, "conductance_per_fOhm_m2": 0.8424, "perfect_crystal's_ballistic_conductance_per_fOhm_m2": 1.14, "percent_of_channels_reflected": 25.9, "program's_estimate_of_the_k_sum's_error_in_the_conductance_percent": 0.4}}, "clean_boundary's_specific_resistance_fOhm_m2": {"r²SCAN": 0.25, "PBEsol": 0.247, "LAK": 0.255}, "added_resistance_fOhm_m2": {"r²SCAN": 0.042, "PBEsol": 0.034, "LAK": 0.053}, "added_as_percent_of_the_clean": {"r²SCAN": 17, "PBEsol": 14, "LAK": 21}, "agreement": "All 3 methods with a value have it raise the resistance, by 14% to 21%.", "in_r²SCAN": {"guest's_neighbours_within_1.25_times_its_shortest_bonds_A": {"Cu": [2.33, 2.4, 2.4, 2.41, 2.46, 2.46, 2.47, 2.47, 2.53, 2.53]}, "widening_over_the_clean_boundary_A": -0.03, "grains'_slide_from_the_start_A": 0.03, "largest_change_in_a_distance_under_3.5_A_from_the_start_A": 0.07, "guest's_Bader_charge_e": 0.13}, "notes_on_the_results": {"doubts": ["In r²SCAN and PBEsol and LAK this cell or the clean one lacks the second, refined self-consistent run, so their difference is less sure."]}}, {"guests_per_nm2": 5.21, "guests'_spacing_along_their_rows_and_between_those_A": [2.5, 7.6], "doubts": ["Some of these results are doubtful; see the notes after them."], "results": {"r²SCAN": {"specific_resistance_fOhm_m2": 0.367, "conductance_per_fOhm_m2": 0.803, "perfect_crystal's_ballistic_conductance_per_fOhm_m2": 1.14, "percent_of_channels_reflected": 29.5, "program's_estimate_of_the_k_sum's_error_in_the_conductance_percent": 0.4}, "PBEsol": {"specific_resistance_fOhm_m2": 0.345, "conductance_per_fOhm_m2": 0.818, "perfect_crystal's_ballistic_conductance_per_fOhm_m2": 1.14, "percent_of_channels_reflected": 28.2, "program's_estimate_of_the_k_sum's_error_in_the_conductance_percent": 0.3}, "LAK": {"specific_resistance_fOhm_m2": 0.394, "conductance_per_fOhm_m2": 0.7854, "perfect_crystal's_ballistic_conductance_per_fOhm_m2": 1.14, "percent_of_channels_reflected": 30.9, "program's_estimate_of_the_k_sum's_error_in_the_conductance_percent": 0.4}}, "clean_boundary's_specific_resistance_fOhm_m2": {"r²SCAN": 0.25, "PBEsol": 0.247, "LAK": 0.255}, "added_resistance_fOhm_m2": {"r²SCAN": 0.118, "PBEsol": 0.098, "LAK": 0.139}, "added_as_percent_of_the_clean": {"r²SCAN": 47, "PBEsol": 40, "LAK": 55}, "agreement": "All 3 methods with a value have it raise the resistance, by 40% to 55%.", "in_r²SCAN": {"guest's_neighbours_within_1.25_times_its_shortest_bonds_A": {"Cu": [2.34, 2.39, 2.39, 2.43, 2.43, 2.43, 2.44, 2.44], "Si": [2.53, 2.53]}, "widening_over_the_clean_boundary_A": -0.04, "grains'_slide_from_the_start_A": 0.07, "largest_change_in_a_distance_under_3.5_A_from_the_start_A": 0.1, "guest's_Bader_charge_e": 0.12}, "notes_on_the_results": {"doubts": ["In r²SCAN and PBEsol and LAK this cell or the clean one lacks the second, refined self-consistent run, so their difference is less sure."]}}], "the_boundary": {"about": "In r²SCAN, for the clean boundary in the periodic bicrystal. A bond joins atoms within 3.05 Å. An atom is disturbed if its neighbours lie, as a root mean square, over a tenth of the shortest bond from their places in either grain.", "lattice_constants_A": [3.576, 3.576, 3.576], "energy_J_m2": 0.876, "excess_volume_A3_per_A2": 0.25, "repeat's_area_A2": 19.2, "the_boundary's_plane_is": "a glide plane", "disturbed_atoms_per_nm2": 41.7, "net_bonds_missing_per_nm2": 31.3, "shortest_distances_A": {"bicrystal": {"Cu–Cu": 2.36}, "bulk": {"Cu–Cu": 2.53}}}, "structure_at_5.21_guests_per_nm2": {"guest's_place_among_the_atoms_between_counted_from_0": 14, "repeat_in_the_plane_A": [[2.5284, 0.0, 0.0], [0.0, 7.5851, 0.0]], "lower_crystal": {"fills_the_heights_below_A": 3.103, "vectors_A": [[-2.5284, 0.0, 0.0], [0.0, -7.5851, 0.0], [1.2642, 2.107, 0.5959]], "atoms_A": [["Cu", 0.006, 6.737, 6.38]]}, "atoms_between_A": [["Cu", 1.27, 3.791, 3.399], ["Cu", 0.006, 5.9, 3.996], ["Cu", 1.27, 0.413, 4.598], ["Cu", 0.006, 2.525, 5.178], ["Cu", 1.271, 4.641, 5.778], ["Cu", 0.006, 6.727, 6.396], ["Cu", 1.271, 1.26, 6.968], ["Cu", 0.007, 3.389, 7.545], ["Cu", 1.271, 5.461, 8.206], ["Cu", 0.007, 7.575, 8.761], ["Cu", 1.271, 2.127, 9.289], ["Cu", 0.007, 4.245, 10.056], ["Cu", 1.272, 6.347, 10.583], ["Cu", 0.007, 0.889, 11.139], ["Si", 1.272, 2.858, 11.602], ["Cu", 0.01, 6.677, 12.697], ["Cu", 1.275, 4.615, 13.143], ["Cu", 0.01, 2.429, 13.65], ["Cu", 1.274, 0.374, 14.384], ["Cu", 0.011, 5.833, 14.986], ["Cu", 1.275, 3.706, 15.505], ["Cu", 0.011, 1.628, 16.118], ["Cu", 1.275, 7.101, 16.756], ["Cu", 0.011, 4.974, 17.322], ["Cu", 1.275, 2.878, 17.911], ["Cu", 0.011, 0.781, 18.518], ["Cu", 1.275, 6.247, 19.115], ["Cu", 0.011, 4.141, 19.705], ["Cu", 1.275, 2.04, 20.304], ["Cu", 0.011, 7.518, 20.896]], "upper_crystal": {"fills_the_heights_above_A": 21.196, "vectors_A": [[2.5284, 0.0, 0.0], [0.0, 7.5851, 0.0], [-1.2642, -2.107, 0.5959]], "atoms_A": [["Cu", 0.011, 0.773, 18.514]]}}, "run_times": ["r²SCAN relaxation between two leads, in our DFT code (54 atoms): 12 s on one H200.", "r²SCAN relaxation of a bicrystal and its third vector, in our DFT code, 2 runs (80 to 160 atoms): 62 to 321 s each on 32 vCPUs (AMD EPYC, Intel Xeon).", "r²SCAN relaxation of a bicrystal and its third vector, in our DFT code, 2 runs (80 to 160 atoms): 10 s each on one H200.", "r²SCAN relaxation between two leads, in our DFT code, 3 runs (54 to 216 atoms): 49 to 1,020 s each on 32 vCPUs (AMD EPYC, Intel Xeon).", "r²SCAN transmission in our DFT code (320 atoms): 420 s on one H100.", "PBEsol transmission in our DFT code (320 atoms): 346 s on one H100.", "LAK transmission in our DFT code (320 atoms): 804 s on one H100.", "r²SCAN transmission in our DFT code, 3 runs (80 to 160 atoms): 237 to 7,082 s each on 32 vCPUs (AMD EPYC, Intel Xeon).", "PBEsol transmission in our DFT code, 3 runs (80 to 160 atoms): 201 to 1,793 s each on 32 vCPUs (AMD EPYC).", "LAK transmission in our DFT code, 3 runs (80 to 160 atoms): 809 to 9,469 s each on 32 vCPUs (AMD EPYC, Intel Xeon).", "r²SCAN relaxation of a bicrystal and its third vector, in our DFT code, 2 runs (40 atoms): 14 to 42 s each on 16 vCPUs (AMD EPYC)."]}